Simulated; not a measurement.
{"formula": "RaPb2S3", "space_group": "Immm", "property": "spin–orbit splittings at the band edges", "method": {"name": "r²SCAN with spin–orbit coupling", "program": "dft", "known_error": "In our tests on 11 semiconductors with no atom heavier than tellurium, r²SCAN's split-off energies were typically 5% under the measured ones (in Carrier and Wei, arXiv:cond-mat/0403409), while its gaps are usually too narrow, and its spin splittings have had only one test against measurement (Sakano et al., arXiv:1205.3005)."}, "notes": ["The bands, and so the gap, were made self-consistent with spin–orbit coupling, with no atom moved.", "The crystal has an inversion, which with time reversal keeps every level twofold, so no band's spins are split.", "Coordinates of k are in the reciprocal axes of the conventional cell.", "The remaining notes are on the crystal's structure and ground state.", "Nearly all the compounds of Ra from which the hull is built are copies of like elements' compounds, so a missing competing phase is likelier than usual.", "Without spin–orbit coupling, the gap in r²SCAN+rVV10 of a compound of Pb, Bi or Po can be far wider than the real one, as it is in PbTe and Bi₂Te₃.", "With spin–orbit coupling a gap in r²SCAN+rVV10 is usually too narrow, so it needn't be nearer the real one than the gap without."], "structure": {"cell": {"a": 4.325, "b": 6.194, "c": 13.119}, "sites": [["Ra", "2a", 0, 0, 0], ["Pb", "4i", 0, 0, 0.333], ["S", "2d", 0.5, 0, 0.5], ["S", "4j", 0.5, 0, 0.1809]], "relaxed_in": "r²SCAN+rVV10", "starting_structure": "a guess, made by putting other elements into another crystal's structure, with its cell estimated from like compounds, by learned potentials and a fit to DFT's volumes"}, "values": {"r²SCAN_gap_without_the_coupling_eV": 1.85, "r²SCAN_gap_with_the_coupling_eV": 1.17, "valence_top_at": "zone-boundary point k = (0.5, 0.5, 0.5)", "conduction_bottom_at": "near k = (0, 0.59, 0)", "valence_spin_splitting_meV": 0, "valence_spin_splitting_coefficient_α_eV_Å": 0, "conduction_spin_splitting_meV": 0, "conduction_spin_splitting_coefficient_α_eV_Å": 0}, "ground_state": {"method": "r²SCAN+rVV10", "program": "dft", "energy_above_hull_meV_per_atom": 27, "magnetic_order": "none"}, "notes_on_the_results": {"notes": ["Without the coupling, neither edge is a threefold level that lies clear of the other bands, so no split-off energy is given."]}, "run_times": {"this_property": ["r²SCAN single point, 2 runs (6 atoms): 4 s (48 k-points) and 8 s (240 k-points) on 4 vCPUs (Intel Xeon).", "r²SCAN single point with band energies, 2 runs (6 atoms, 48 k-points): 6 s (bands at 32 k-points) and 9 s (bands at 80 k-points) on 4 vCPUs (Intel Xeon).", "r²SCAN+SOC single point with band energies (6 atoms, 48 k-points, with a search for the band edges over many further k-points): 51 s on 16 vCPUs (Intel Xeon).", "Together these used 15 vCPU-minutes."]}}